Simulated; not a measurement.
{"formula": "NH3BH3", "space_group": "Pmn2_1", "property": "Bader charges", "method": {"name": "r²SCAN+rVV10, with Bader's analysis of the density", "program": "our DFT code", "known_error": "In our tests on over 100 crystals, our DFT code's and VASP's mean charges of an element differed by 0.01 e in the median, and by about 0.3 e at most, in perchlorates, where our DFT code's match a calculation with all the electrons."}, "notes": ["Sites are numbered by element in the order of the structure's list, and are given only where an element's atoms differ by 0.05 e or more.", "A Bader charge is not an oxidation state: in a salt it's usually smaller, and in an alloy it also counts how the atoms share the space.", "Our own script averages the atoms' charges, and gives any maximum of the density on a bond between two like atoms of a non-metal or metalloid to those atoms.", "The remaining notes are on the crystal's structure and ground state.", "In a crystal of molecules, the gap in r²SCAN+rVV10 was typically 35 to 45% narrower than by G₀W₀ in our tests."], "values": {"mean_charges_e": {"N": -1.31, "H": -0.1, "B": 1.93}, "charges_of_unlike_sites_e": {"H1": 0.43, "H2": -0.65, "H3": 0.45, "H4": -0.65}, "mean_basin_volumes_Å3": {"N": 14.3, "H": 7.2, "B": 3.1}}, "structure": {"cell": {"a": 5.518, "b": 4.501, "c": 4.902}, "sites": [["N", "2a", 0, 0.2482, 0], ["H", "2a", 0, 0.4724, 0.0273], ["H", "2a", 0, 0.8873, 0.6728], ["H", "4b", 0.1494, 0.1674, 0.0984], ["H", "4b", 0.1812, 0.2605, 0.5809], ["B", "2a", 0, 0.1587, 0.687]], "relaxed_in": "r²SCAN+rVV10", "starting_structure": "a measured one from the Crystallography Open Database"}, "ground_state": {"method": "r²SCAN+rVV10", "program": "our DFT code", "energy_above_hull_meV_per_atom": 48, "magnetic_order": "none"}, "notes_on_the_results": {"notes": ["The remaining notes are on the crystal's structure and ground state.", "Its volume ends 7% smaller and its cell's b ends 8% shorter than in the measured structure from which it began. The calculation leaves out thermal and zero-point expansion."]}, "run_times": {"this_property": ["Our DFT code, r²SCAN+rVV10 single point with Bader charges (16 atoms, 300 k-points): 19 s on 4 vCPUs (AMD EPYC)."]}}